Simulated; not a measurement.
{"formula": "BaNiF5", "space_group": "Immm", "property": "refractive index and optical absorption", "method": {"name": "r²SCAN+U by independent particles, moved to HSE06's gap, without excitons, local fields, phonons or spin–orbit coupling", "program": "dft", "known_error": "We have no test on magnets, and in our tests on 54 other crystals with direct gaps over 1.2 eV, it missed the refractive index measured below the gap by 3% on average."}, "notes": ["In a magnet one shift for all transitions is crude, and those within an ion's own shell, which colour many such crystals, are missing.", "The onsets share the error of HSE06's gap. In our tests on 44 magnetic insulators of 3d metals, HSE06 missed the measured gap, mostly an edge of absorption, by 0.7 eV on average, and was usually too wide.", "The remaining notes are on the crystal's structure and ground state.", "In our tests on five chlorides and bromides, the gap in r²SCAN with a U was up to 1.5 eV too narrow. We have tested no fluoride, whose gap may be several eV too narrow.", "r²SCAN+U can choose the wrong magnetic order, or give one to a crystal that really has none."], "caution": "Some of these results are doubtful; see the notes after them.", "structure": {"cell": {"a": 4.229, "b": 5.555, "c": 8.004}, "sites": [["Ba", "2a", 0, 0, 0], ["Ni", "2c", 0.5, 0.5, 0], ["F", "2d", 0.5, 0, 0.5], ["F", "8l", 0, 0.2355, 0.3472]], "relaxed_in": "r²SCAN+U (U = 2.4 eV on Ni)", "starting_structure": "a calculated one from the Alexandria database"}, "values": {"refractive_index_at_long_wavelengths": 1.66, "electronic_permittivity": 2.76, "refractive_index_at_589_nm": 1.69, "refractive_index_at_589_nm_by_polarisation": {"along a": 1.63, "along b": 1.75, "along c": 1.69}, "birefringence_at_long_wavelengths": 0.112, "birefringence_at_589_nm": 0.122, "abbe_number": 30, "onset_of_direct_absorption_at_1_per_μm_eV": 4.22, "onset_above_band_gap_eV": 0.24, "onset_of_direct_absorption_at_10_per_μm_eV": 4.78, "direct_absorption_at_589_nm_per_μm": 0, "efficiency_of_an_ideal_solar_cell_0.5_μm_thick_by_direct_absorption_percent": 0.0}, "ground_state": {"method": "r²SCAN+U", "program": "dft", "energy_above_hull_meV_per_atom": 31, "magnetic_order": "antiferromagnetic"}, "notes_on_the_results": {"notes": ["Every transition is moved up by 1.77 eV, which makes the least direct gap 3.99 eV, as in HSE06. That is also its band gap, to within 0.02 eV.", "The transition across r²SCAN+U's least direct gap is forbidden or nearly so: its Kane energy 2|p|²/m is under 0.01 eV. The first transition at that point whose mean Kane energy is 1 eV or more lies 1.67 eV higher.", "Some polarisation reaches 1 per μm at 4.17 eV, and at 4.44 eV all of them do, a spread of 0.27 eV. By axis, it is first reached at 4.31 eV along a, 4.17 eV along b and 4.29 eV along c.", "Up to 11 eV, the mean ε₂, smoothed by 0.1 eV, has peaks of 3.6 at 5.7 eV, 3.2 at 7.0 eV and 2.1 at 8.6 eV.", "The order of its spins splits polarisations that the given structure makes alike, so the spread of the onsets is unsure, and the birefringence may owe something to that order.", "The remaining notes are on the crystal's structure and ground state.", "The crystal's relaxation moved far from the starting structure.", "The crystal's relaxation began in space group C2/c with 14 atoms in the primitive cell, and ended within 0.03 Å of the higher symmetry of space group Immm.", "The crystal lies 31 meV per atom above another structure of this formula, one built by analogy with a form of BaMnF₅, in space group P2_12_12_1."]}, "run_times": {"this_property": ["HSE06 single point with band energies (14 atoms, 48 k-points, bands at 5 k-points, spin-polarised): 39 s on 16 vCPUs (AMD EPYC).", "r²SCAN+U single point with independent-particle optics (14 atoms, 196 k-points, 125 bands, k·p interpolation between the k-points, spin-polarised): 68 s on 16 vCPUs (AMD EPYC).", "r²SCAN+U single point with independent-particle optics (14 atoms, 196 k-points, 1 k-point for the optics, 41 empty bands, spin-polarised): 47 s on 16 vCPUs (AMD EPYC).", "Together these used 41 vCPU-minutes."]}}